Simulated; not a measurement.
{"formula": "BaHg3Sb", "space_group": "I4mm", "property": "relaxed structure and formation energy", "method": {"name": "r²SCAN+rVV10", "program": "our DFT code"}, "notes": ["The values with spin–orbit coupling rest on a further run, with no atom moved. All the others leave it out. In our tests on six compounds, our DFT code and VASP differed by 0.01 eV per atom on average in the coupling's effect on the formation energy.", "The hull is built from a list of measured and predicted phases of these elements, in the same method. Most of those were relaxed by a learned potential and then loosely by DFT, which in a few left the potential's cell as it was.", "The states at the Fermi level are averaged over about 0.1 eV.", "A label such as Hg1 counts that element's sites, in the structure's order.", "The formation energy is relative to bcc Ba, solid Hg and rhombohedral Sb."], "values": {"formation_energy_eV_per_atom": -0.532, "energy_above_hull_meV_per_atom": 0, "cohesive_energy_eV_per_atom": 1.98, "band_gap_eV": 0.0, "states_at_fermi_level_per_eV_per_atom": 0.18, "unenhanced_sommerfeld_coefficient_mJ_per_K2_per_mol_of_atoms": 0.42, "density_g_per_cm3": 9.72, "volume_Å3_per_atom": 29.42, "magnetic_order": "none", "formation_energy_with_spin_orbit_eV_per_atom": -0.56, "band_gap_with_spin_orbit_eV": 0.0, "states_at_fermi_level_with_spin_orbit_per_eV_per_atom": 0.19, "dimensions_of_bonding": 3, "is_polar": true, "nearest_neighbours_Å": {"Hg–Sb": 2.8, "Hg–Hg": 2.86, "Ba–Sb": 3.73}, "neighbours": {"Ba": "4 Sb at 3.73 Å and 12 Hg (4 at 3.74, 4 at 3.78 and 4 at 4.07 Å)", "Hg1": "1 Sb at 2.80 Å, 4 Hg at 2.86 Å and 4 Ba at 3.74 Å", "Hg2": "6 Hg (2 at 2.86 and 4 at 3.46 Å), 2 Sb at 3.07 Å and 4 Ba (2 at 3.78 and 2 at 4.07 Å) [distorted cuboctahedron]", "Sb": "5 Hg (1 at 2.80 and 4 at 3.07 Å) and 4 Ba at 3.73 Å"}, "lowest_mixture_of_other_formulas": [{"formula": "BaHg11", "space_group": "Pm-3m", "share_of_atoms": 0.533, "formation_energy_eV_per_atom": -0.208, "structure_is_from": "the Materials Project"}, {"formula": "Ba3Hg2Sb4", "space_group": "C2/m", "share_of_atoms": 0.4, "formation_energy_eV_per_atom": -0.904, "structure_is_by_analogy": true}, {"formula": "BaHgSb", "space_group": "Imm2", "share_of_atoms": 0.067, "formation_energy_eV_per_atom": -0.879, "structure_is_by_analogy": true}], "energy_above_that_mixture_meV_per_atom": -1}, "structure": {"cell": {"a": 4.899, "c": 12.259}, "sites": [["Ba", "2a", 0, 0, 0], ["Hg", "2a", 0, 0, 0.3849], ["Hg", "4b", 0, 0.5, 0.2646], ["Sb", "2a", 0, 0, 0.6133]], "relaxed_in": "r²SCAN+rVV10", "before_relaxation": {"source": "a calculated one from the Alexandria database", "space_group": "Imm2", "cell": {"a": 4.896, "b": 5.11, "c": 12.497}, "sites": [["Ba", "2a", 0, 0, 0], ["Hg", "2a", 0, 0, 0.3859], ["Hg", "2b", 0, 0.5, 0.2687], ["Hg", "2b", 0, 0.5, 0.7562], ["Sb", "2a", 0, 0, 0.613]]}}, "notes_on_the_results": {"notes": ["DFT reaches this structure both by itself and after a learned potential has taken the relaxation's first steps. No distortion of lower symmetry was looked for, except any that an order of spins or orbitals brings, so the crystal may be unstable against one.", "The crystal's relaxation began in space group Imm2 with 5 atoms in the primitive cell, and ended within 0.03 Å of the higher symmetry of space group I4mm.", "No other structure of this formula was found to lie lower.", "No lower state came from starting with parallel spins."], "on_the_method": {"known_error": "On compounds with a large volume per atom in our tests, it missed measured formation enthalpies by 0.06 eV per atom and volumes by 1.7% on average. Its competing phases and elements may have used any of our builds. Put on one zero, their energies agreed within 0.13 meV per atom in nine of ten, but about one magnetic run in fifty ended in another state."}}, "run_times": {"relaxation_and_ground_state": ["The learned potential PET-MAD, first guess at the structure, which DFT may not use (5 atoms): 9 s on 4 vCPUs (Intel Xeon).", "Our DFT code, r²SCAN+rVV10 single point, 6 runs (5 atoms): from 9 s (200 k-points, light settings) to 34 s (576 k-points) on 4 vCPUs (Intel Xeon), summing to 2.2 min.", "Our DFT code, r²SCAN+rVV10 relaxation (5 atoms, 243 k-points, 7 steps): 16 s on 16 vCPUs (Intel Xeon).", "Our DFT code, r²SCAN+rVV10 relaxation (5 atoms, 120 k-points, 6 steps): 19 s on 4 vCPUs (Intel Xeon).", "Our DFT code, r²SCAN+rVV10 single point with band energies (5 atoms, 288 k-points, bands at 153 k-points): 34 s on 4 vCPUs (Intel Xeon).", "Our DFT code, r²SCAN+rVV10 single point with density of states (5 atoms, 147 k-points, 1,176-point k-mesh for the density of states): 21 s on 4 vCPUs (Intel Xeon).", "Our DFT code, r²SCAN+rVV10+SOC single point with density of states (5 atoms, 147 k-points, 1,176-point k-mesh for the density of states): 26 s on 16 vCPUs (Intel Xeon).", "Together these used 25 vCPU-minutes."]}}